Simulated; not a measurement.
{"film": "amorphous In–Ga–Zn oxide (In:Ga:Zn = 3:1:1)", "defect": "none", "method": "Plane-wave PAW DFT in VASP 6.6.1, with the potentials In_d, Ga_d_GW, Zn, O and H, at 450 eV, in a periodic amorphous cell of about 72 metal atoms, made self-consistent at the one k-point (¼, ¼, ¼). Each run begins with a rough one in PBEsol, which in a charged cell gives a BRMIX warning, as it starts from neutral atoms. Every run is a single point at a structure that r²SCAN relaxed in our DFT code, in a cell that a learned potential had quenched. The O K edge is the absorption of X-rays by one O's 1s electron, in the dipole approximation, as the mean of three polarisations. The cell is made self-consistent, without spin, with a whole 1s electron or half of one taken from that O and from the cell, in the meta-GGA r²SCAN or LAK. With that density held, the empty levels are found at four special k-points. A line's energy is its level, plus the cost in total energy of the whole hole in the same functional, plus one constant for each method, which puts crystalline ZnO's highest peak at 537.6 eV, the median of seven published spectra, which span 1.1 eV. Lines are Gaussians, 1 eV wide at half height, and there are no vibrations or excitations of a second electron. Everything is for 528 to 548 eV. The edge is where the cross-section first reaches 0.25 Mb, the mean energy is weighted by it, and a peak is a maximum that stands out by 3% of the highest. An initial-state shift is the depth of r²SCAN's 1s level with no hole, less the mean in the perfect cell. The O were drawn at random. In, Ga and Zn count as bonded to O within 2.65, 2.35 and 2.5 Å, and to H within 2.45, 2.2 and 2.25, and H to O within 1.3.", "film's_making": "The film is modelled by 8 cubic, periodic and stoichiometric cells of 168 atoms, with no surface and no hydrogen of their own. A learned potential cooled each from a melt, at 10 K/ps from 1,900 to 700 K, at no pressure. r²SCAN relaxed the cells to zero pressure, though a cube keeps a shear stress of about 1 GPa, and aged them: it put a vacancy (neutral, and +2) or a proton at each O, or a hydride beside each metal atom, relaxed, undid that and relaxed again, and kept any form that was over 0.04 eV lower with no O–O or metal–metal bond. A wider search can still find lower ones. A sputtered or ALD film isn't made so, and its structure may differ.", "known_errors": "At three sites in r²SCAN with a whole hole, a 3×3×3 mesh in place of the four k-points changed the cross-section by 1% on average, and moved the edge and peaks by at most 0.1 eV, though a faint peak can come or go. No larger cell was tried, and no second code has repeated a spectrum.", "lab_check": "Six measured peaks of crystalline β-Ga₂O₃, In₂O₃ and Mg(OH)₂ were compared with our nearest ones. On the scale that we had fixed beforehand, from the highest peaks of ZnO and MgO, r²SCAN's with a whole hole were 1.0 eV off on average, or 30% of the peaks' spacing, which misses our bar of 15%. That matched different peaks of MgO, so after seeing the spectra we set the scale here on ZnO alone. On it the miss is 0.5 eV (15%) with a whole hole in either functional, which is no fresh test. Half a hole does as well on the oxides, but gives no separate first peak in the hydroxide. The heights weren't checked, and we found no measured spectrum of a film like these or of a defect.", "series": "O K edges: perfect cells of amorphous In–Ga–Zn oxide (In:Ga:Zn = 3:1:1)", "cell": {"name": "cell 7", "atoms": "In42 Ga14 Zn14 O98", "side_Å": 12.91, "film's_density_g/cm³": 6.27}, "atoms": [{"O": "atom 154", "neighbours_(and_how_many_O_each_metal_has)": "In at 2.05 Å (6 O), In at 2.05 Å (6 O), In at 2.11 Å (6 O)", "initial-state_shift_in_r²SCAN_eV": -0.19, "cross-section_in_Mb_at_every_0.5_eV_from_528_eV": {"r²SCAN, whole hole": "0.00 0.00 0.00 0.00 0.01 0.05 0.14 0.33 0.67 0.95 1.03 0.86 0.63 0.53 0.55 0.55 0.53 0.51 0.53 0.65 0.78 0.77 0.68 0.61 0.55 0.51 0.47 0.38 0.34 0.35 0.33 0.30 0.31 0.32 0.32 0.34 0.37 0.41 0.45 0.46 0.44"}, "peaks_in_eV_(and_Mb)": {"r²SCAN, whole hole": "532.9 (1.04), 535.2 (0.56), 538.2 (0.79)", "r²SCAN, half a hole": "533.0 (1.09), 538.0 (0.85)", "LAK, whole hole": "532.8 (0.98), 538.2 (0.75)"}, "edge_eV": {"r²SCAN, whole hole": 531.33, "r²SCAN, half a hole": 531.19, "LAK, whole hole": 531.27}, "mean_energy_eV": {"r²SCAN, whole hole": 538.42, "r²SCAN, half a hole": 538.47, "LAK, whole hole": 538.39}}, {"O": "atom 83", "neighbours_(and_how_many_O_each_metal_has)": "Ga at 1.93 Å (5 O), Zn at 2.08 Å (5 O), In at 2.18 Å (6 O), In at 2.34 Å (6 O)", "initial-state_shift_in_r²SCAN_eV": -0.54, "cross-section_in_Mb_at_every_0.5_eV_from_528_eV": {"r²SCAN, whole hole": "0.00 0.00 0.00 0.00 0.01 0.03 0.09 0.17 0.33 0.54 0.72 0.94 0.97 0.79 0.69 0.63 0.64 0.69 0.71 0.69 0.67 0.68 0.72 0.73 0.65 0.61 0.64 0.63 0.59 0.50 0.42 0.39 0.36 0.34 0.36 0.39 0.38 0.37 0.35 0.35 0.34"}, "peaks_in_eV_(and_Mb)": {"r²SCAN, whole hole": "533.8 (1.00), 536.8 (0.71), 539.3 (0.74), 541.1 (0.64), 545.5 (0.39)", "r²SCAN, half a hole": "533.7 (0.96), 536.8 (0.86), 539.1 (0.83), 541.3 (0.88), 545.2 (0.46)", "LAK, whole hole": "533.7 (0.96), 537.0 (0.70), 539.3 (0.71), 541.3 (0.62), 545.4 (0.38)"}, "edge_eV": {"r²SCAN, whole hole": 531.77, "r²SCAN, half a hole": 531.56, "LAK, whole hole": 531.76}, "mean_energy_eV": {"r²SCAN, whole hole": 538.72, "r²SCAN, half a hole": 538.94, "LAK, whole hole": 538.74}}, {"O": "atom 121", "neighbours_(and_how_many_O_each_metal_has)": "Ga at 1.82 Å (4 O), Zn at 1.97 Å (4 O), In at 2.11 Å (5 O)", "initial-state_shift_in_r²SCAN_eV": 0.01, "cross-section_in_Mb_at_every_0.5_eV_from_528_eV": {"r²SCAN, whole hole": "0.00 0.00 0.00 0.00 0.00 0.01 0.05 0.12 0.24 0.42 0.61 0.75 0.91 0.96 0.93 0.95 1.00 0.98 0.84 0.70 0.59 0.54 0.54 0.52 0.45 0.44 0.48 0.49 0.47 0.45 0.44 0.36 0.29 0.29 0.31 0.28 0.28 0.31 0.33 0.34 0.35"}, "peaks_in_eV_(and_Mb)": {"r²SCAN, whole hole": "534.4 (0.97), 536.2 (1.01), 541.3 (0.49)", "r²SCAN, half a hole": "536.1 (1.16), 540.7 (0.64)", "LAK, whole hole": "534.3 (0.95), 536.0 (0.98), 541.4 (0.47)"}, "edge_eV": {"r²SCAN, whole hole": 532.02, "r²SCAN, half a hole": 531.93, "LAK, whole hole": 531.94}, "mean_energy_eV": {"r²SCAN, whole hole": 538.41, "r²SCAN, half a hole": 538.71, "LAK, whole hole": 538.33}}, {"O": "atom 105", "neighbours_(and_how_many_O_each_metal_has)": "Ga at 1.85 Å (4 O), Ga at 1.88 Å (5 O), Ga at 1.99 Å (5 O)", "initial-state_shift_in_r²SCAN_eV": 0.02, "cross-section_in_Mb_at_every_0.5_eV_from_528_eV": {"r²SCAN, whole hole": "0.00 0.00 0.00 0.00 0.00 0.01 0.02 0.06 0.13 0.27 0.45 0.63 0.84 1.16 1.29 1.09 0.83 0.74 0.70 0.59 0.54 0.57 0.57 0.56 0.58 0.61 0.63 0.62 0.53 0.43 0.42 0.43 0.40 0.36 0.36 0.40 0.43 0.44 0.42 0.42 0.44"}, "peaks_in_eV_(and_Mb)": {"r²SCAN, whole hole": "534.9 (1.29), 541.2 (0.63)", "r²SCAN, half a hole": "535.2 (1.27), 540.9 (0.81)", "LAK, whole hole": "534.9 (1.23), 541.3 (0.62), 546.2 (0.44)"}, "edge_eV": {"r²SCAN, whole hole": 532.43, "r²SCAN, half a hole": 532.45, "LAK, whole hole": 532.35}, "mean_energy_eV": {"r²SCAN, whole hole": 539.01, "r²SCAN, half a hole": 539.31, "LAK, whole hole": 538.99}}, {"O": "atom 93", "neighbours_(and_how_many_O_each_metal_has)": "Ga at 1.93 Å (5 O), In at 2.07 Å (6 O), In at 2.19 Å (6 O)", "initial-state_shift_in_r²SCAN_eV": -0.67, "cross-section_in_Mb_at_every_0.5_eV_from_528_eV": {"r²SCAN, whole hole": "0.00 0.00 0.00 0.01 0.02 0.05 0.11 0.22 0.40 0.63 0.77 0.83 0.91 0.92 0.79 0.69 0.63 0.63 0.70 0.67 0.62 0.62 0.59 0.57 0.58 0.57 0.54 0.49 0.44 0.47 0.49 0.46 0.43 0.39 0.36 0.34 0.32 0.33 0.36 0.39 0.40"}, "peaks_in_eV_(and_Mb)": {"r²SCAN, whole hole": "534.3 (0.94), 537.1 (0.71), 542.9 (0.49)", "r²SCAN, half a hole": "534.5 (0.98), 536.8 (0.87), 539.9 (0.73)", "LAK, whole hole": "534.3 (0.94), 537.1 (0.68), 540.2 (0.57), 542.9 (0.49)"}, "edge_eV": {"r²SCAN, whole hole": 531.62, "r²SCAN, half a hole": 531.45, "LAK, whole hole": 531.65}, "mean_energy_eV": {"r²SCAN, whole hole": 538.57, "r²SCAN, half a hole": 538.77, "LAK, whole hole": 538.56}}, {"O": "atom 85", "neighbours_(and_how_many_O_each_metal_has)": "Ga at 2.09 Å (5 O), In at 2.18 Å (5 O), In at 2.18 Å (6 O), Zn at 2.29 Å (4 O), In at 2.29 Å (6 O)", "initial-state_shift_in_r²SCAN_eV": 0.09, "cross-section_in_Mb_at_every_0.5_eV_from_528_eV": {"r²SCAN, whole hole": "0.00 0.00 0.00 0.00 0.00 0.02 0.05 0.11 0.22 0.46 0.83 1.02 1.06 1.12 1.01 0.79 0.67 0.59 0.60 0.70 0.72 0.65 0.55 0.54 0.60 0.61 0.56 0.50 0.45 0.41 0.38 0.42 0.48 0.48 0.41 0.35 0.35 0.35 0.33 0.31 0.29"}, "peaks_in_eV_(and_Mb)": {"r²SCAN, whole hole": "534.5 (1.12), 537.8 (0.72), 540.3 (0.61), 544.2 (0.49)", "r²SCAN, half a hole": "534.8 (1.15), 537.7 (0.88), 540.2 (0.78), 544.2 (0.55)", "LAK, whole hole": "534.5 (1.10), 537.8 (0.69), 540.2 (0.58), 544.2 (0.49)"}, "edge_eV": {"r²SCAN, whole hole": 532.08, "r²SCAN, half a hole": 531.91, "LAK, whole hole": 532.09}, "mean_energy_eV": {"r²SCAN, whole hole": 538.53, "r²SCAN, half a hole": 538.72, "LAK, whole hole": 538.55}}, {"O": "atom 74", "neighbours_(and_how_many_O_each_metal_has)": "Zn at 2.02 Å (5 O), In at 2.18 Å (6 O), In at 2.25 Å (6 O), In at 2.25 Å (6 O)", "initial-state_shift_in_r²SCAN_eV": -0.1, "cross-section_in_Mb_at_every_0.5_eV_from_528_eV": {"r²SCAN, whole hole": "0.00 0.00 0.00 0.00 0.00 0.02 0.06 0.14 0.31 0.61 1.10 1.45 1.21 0.74 0.55 0.54 0.57 0.60 0.67 0.72 0.71 0.71 0.76 0.72 0.67 0.60 0.51 0.43 0.39 0.34 0.28 0.27 0.27 0.25 0.24 0.24 0.23 0.24 0.26 0.30 0.32"}, "peaks_in_eV_(and_Mb)": {"r²SCAN, whole hole": "533.5 (1.45), 539.0 (0.76)", "r²SCAN, half a hole": "533.6 (1.49), 539.0 (1.00)", "LAK, whole hole": "533.5 (1.42), 539.0 (0.71)"}, "edge_eV": {"r²SCAN, whole hole": 531.86, "r²SCAN, half a hole": 531.78, "LAK, whole hole": 531.83}, "mean_energy_eV": {"r²SCAN, whole hole": 537.96, "r²SCAN, half a hole": 538.14, "LAK, whole hole": 537.95}}, {"O": "atom 91", "neighbours_(and_how_many_O_each_metal_has)": "Ga at 1.82 Å (4 O), In at 2.11 Å (6 O), In at 2.19 Å (5 O)", "initial-state_shift_in_r²SCAN_eV": 0.53, "cross-section_in_Mb_at_every_0.5_eV_from_528_eV": {"r²SCAN, whole hole": "0.00 0.00 0.00 0.00 0.00 0.00 0.02 0.06 0.16 0.37 0.67 1.02 1.26 1.20 0.96 0.73 0.69 0.72 0.70 0.69 0.67 0.65 0.63 0.65 0.64 0.51 0.40 0.38 0.36 0.32 0.31 0.31 0.33 0.35 0.36 0.32 0.30 0.32 0.34 0.34 0.35"}, "peaks_in_eV_(and_Mb)": {"r²SCAN, whole hole": "534.1 (1.27), 544.8 (0.36)", "r²SCAN, half a hole": "534.6 (1.18), 539.5 (0.94)", "LAK, whole hole": "534.1 (1.24), 544.9 (0.36)"}, "edge_eV": {"r²SCAN, whole hole": 532.25, "r²SCAN, half a hole": 532.2, "LAK, whole hole": 532.21}, "mean_energy_eV": {"r²SCAN, whole hole": 538.38, "r²SCAN, half a hole": 538.62, "LAK, whole hole": 538.37}}], "mean_spectrum_of_those_atoms": {"cross-section_in_Mb_at_every_0.5_eV_from_528_eV": {"r²SCAN, whole hole": "0.00 0.00 0.00 0.00 0.01 0.03 0.07 0.15 0.31 0.53 0.77 0.94 0.97 0.93 0.85 0.75 0.69 0.68 0.68 0.68 0.66 0.65 0.63 0.61 0.59 0.56 0.53 0.49 0.45 0.41 0.38 0.37 0.36 0.35 0.34 0.33 0.33 0.35 0.35 0.36 0.37", "r²SCAN, half a hole": "0.00 0.00 0.00 0.01 0.02 0.06 0.11 0.20 0.33 0.51 0.72 0.89 0.94 0.95 0.95 0.88 0.83 0.83 0.83 0.81 0.80 0.79 0.78 0.77 0.75 0.72 0.68 0.62 0.56 0.51 0.47 0.45 0.43 0.41 0.40 0.39 0.39 0.40 0.41 0.41 0.41", "LAK, whole hole": "0.00 0.00 0.00 0.00 0.01 0.03 0.07 0.16 0.32 0.54 0.77 0.92 0.95 0.91 0.83 0.73 0.68 0.66 0.65 0.65 0.63 0.62 0.60 0.58 0.56 0.53 0.51 0.48 0.44 0.40 0.38 0.36 0.36 0.35 0.34 0.33 0.33 0.34 0.35 0.35 0.36"}, "peaks_in_eV_(and_Mb)": {"r²SCAN, whole hole": "533.9 (0.98)", "r²SCAN, half a hole": "534.8 (0.96)", "LAK, whole hole": "533.9 (0.95)"}, "edge_eV": {"r²SCAN, whole hole": 531.84, "r²SCAN, half a hole": 531.72, "LAK, whole hole": 531.81}, "mean_energy_eV": {"r²SCAN, whole hole": 538.51, "r²SCAN, half a hole": 538.71, "LAK, whole hole": 538.49}}, "run_times": ["r²SCAN ground state, with core levels and field gradients, in VASP (168 atoms): 625 s on 16 vCPUs (Intel Xeon).", "r²SCAN single point with a core hole, and its absorption at that density, in VASP, 8 runs (168 atoms): 1,392 to 3,066 s each on 16 vCPUs (AMD EPYC, Intel Xeon).", "r²SCAN single point with half a core hole, and its absorption at that density, in VASP, 8 runs (168 atoms): 1,389 to 2,453 s each on 16 vCPUs (AMD EPYC, Intel Xeon).", "LAK single point with a core hole, and its absorption at that density, in VASP, 8 runs (168 atoms): 1,432 to 3,405 s each on 16 vCPUs (AMD EPYC, Intel Xeon).", "LAK ground state, with core levels and field gradients, in VASP (168 atoms): 808 s on 16 vCPUs (AMD EPYC)."]}